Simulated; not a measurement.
{"formula": "V5Ge3B", "space_group": "P6_3/mcm", "property": "electron–phonon coupling and superconductivity", "method": {"name": "An attempt at harmonic phonons and their coupling to the electrons by linear response in r²SCAN, without spin–orbit coupling, and then at the isotropic Eliashberg equations, with an assumed μ* of 0.13, the conventional value (arXiv:cond-mat/9604124), which we take at the phonons' root mean square energy", "program": "dft", "known_error": "In our tests on 39 superconductors it gave 0.3 to 5.5 times the measured transition temperature, and typically 1.3 times, on 20 its λ was typically 1.5 times the value inferred from experiment, and a few metals that hardly superconduct, or don't, got transitions of up to 12 K."}, "notes": ["Spin fluctuations are left out, and if they are strong here they would lower the transition, or remove it.", "In our test, V and two compounds of Ni got three to five times their measured transitions, and other crystals that are rich in V, Cr or Ni may too."], "caution": "Some of these results are doubtful; see the notes after them.", "values": {"electron_phonon_coupling_lambda": null, "superconducting_temperature_K": null}, "structure": {"cell": {"a": 7.344, "c": 4.902}, "sites": [["V", "4d", "1/3", "2/3", 0], ["V", "6g", 0.2416, 0, 0.25], ["Ge", "6g", 0.5997, 0, 0.25], ["B", "2b", 0, 0, 0]], "relaxed_in": "r²SCAN", "starting_structure": "a calculated one from the Materials Project"}, "ground_state": {"method": "r²SCAN", "program": "dft", "energy_above_hull_meV_per_atom": 9, "magnetic_order": "antiferromagnetic"}, "notes_on_the_results": {"notes": ["No value is given. The ground state has moments, which a run in PBEsol didn't keep, and this calculation is of the crystal without them.", "The run's numbers follow all the same. They may be far off.", "The DFT code relaxed the crystal again in r²SCAN, where its volume is 1.1% smaller. Linear response gave its harmonic phonons and their coupling to the electrons, on a mesh that stands for a supercell 15 Å wide. The electrons' smearing of 0.4 eV, with which the phonons were calculated, can hide a weak charge-density wave. For the sums over the Fermi surface, the phonons and their coupling were interpolated onto a much denser mesh.", "Coupling: λ = 0.35, with 0.64 states per eV per atom at r²SCAN's Fermi level. The phonons that couple have a logarithmic mean of 27.4 meV and a root mean square of 33.1 meV, so λ⟨ω²⟩ = 389 meV². That product goes inversely as the mass of the atoms that move, so it weighs light atoms most, and compares the strength of scattering only between crystals of like masses. The highest phonon is 77.7 meV.", "Phonons under 27.2 meV give half of λ. By wavevector, the 44% of the zone that couples most strongly gives half. The three lowest of the 54 branches give 7%. By the atoms that move, V gives 0.20, Ge gives 0.12 and B gives 0.03.", "Transition: the isotropic Eliashberg equations give 0.18 K with an assumed repulsion of μ* = 0.13 at the phonons' root mean square energy, 0.56 K with 0.10 and none down to 0.1 K with 0.16. McMillan's formula gives 0.20 K, and Allen and Dynes's 0.20 K.", "The anisotropic equations, which let the gap vary over the Fermi surface as it can in a clean crystal, and follow the density of states away from the Fermi level, give 0.23 K. At a quarter of that temperature, the middle 90% of the states at the Fermi level have gaps of 0.026 to 0.044 meV, a spread of 57% of their mean. With a transition under 1 K, that spread is unsure, and isn't among the values.", "The coupling makes the electrons 1 + λ = 1.35 times as heavy, and with that their heat capacity over the temperature is γ = 18.46 mJ/(mol K²) per formula unit. The bands alone give a plasma energy of E = 2.8 eV and a Fermi speed of v = 0.25 × 10⁶ m/s, in the mean over directions. Without defects, the London penetration depth is then ħc√(1 + λ)/E = 81 nm. Mitrović's fit gives a superconducting gap of Δ = 0.0272 meV for the isotropic transition, and so a coherence length of ħv/(πΔ(1 + λ)) = 1400 nm.", "With an eighth of the points on the mesh for the Fermi surface, λ comes out within 1%, and the transition within 0.1 K. The full mesh's density of states is within 3% of the converged one. The phonons' own mesh wasn't refined. At q = (0, 0, 0.5) and q = (0.5, 0, 0.5) in the reciprocal axes of the cell that is given, where a distortion would double the primitive cell, the phonons are merely interpolated, so an instability there could be missed.", "The remaining notes are on the crystal's structure and ground state.", "DFT often gives a metal weak moments that the real one lacks, so this one's may not be real."]}, "run_times": {"this_property": ["r²SCAN single point, 2 runs (18 atoms): 8 s (45 k-points) and 31 s (490 k-points) on 4 vCPUs (AMD EPYC).", "r²SCAN relaxation (18 atoms, 200 k-points, 6 steps): 13 s on 16 vCPUs (AMD EPYC).", "r²SCAN DFPT electron–phonon coupling with its ground state, Boltzmann resistivity and Eliashberg equations (18 atoms, 96 k-points, 12-point q-mesh, 2,592-point fine k- and q-mesh): 18 min on 60 vCPUs (Intel Xeon).", "Together these used 18 vCPU-hours."]}}